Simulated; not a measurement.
{"formula": "Cs3Mo2Cl9", "space_group": "P6_3/mmc", "property": "infrared spectrum", "method": {"name": "r²SCAN+U+rVV10 (U = 2.7 eV on Mo), from the harmonic vibrations at Γ and the Born charges, with those charges from Berry phases, and with the electronic permittivity in HSE06", "program": "dft", "known_error": "In our tests of r²SCAN on 200 measured infrared and Raman lines of 41 crystals, half of the frequencies were within 1.6% and nine in ten within 7%, soft ones worst, but no intensity was compared with a measurement; none of those tests was on a magnet."}, "notes": ["By symmetry, the optical modes are 5A1g + 6E1g + 8E2g, seen in Raman spectra alone; 5A2u + 7E1u, seen in infrared spectra alone; and A1u + 2A2g + 6B1g + 2B1u + B2g + 5B2u + 6E2u, seen in neither.", "Only a few kinds of bond are examined in naming a mode's motion, so it may also stretch others.", "The magnetic order has less symmetry than the atoms, and the modes are averaged over its domains, so any splitting that it causes is left out.", "The lines are at their harmonic, transverse frequencies. Stability away from Γ wasn't calculated. Intensities are areas, averaged over directions and for a mole of the formula as it's written. A relative one has the largest as 100, and is null where symmetry forbids the line. Brackets give the direction of the field that is absorbed. Only the main shares of the kinetic energy are given.", "The remaining notes are on the crystal's structure and ground state.", "r²SCAN+U+rVV10 can choose the wrong magnetic order, or give one to a crystal that really has none."], "caution": "Some of these results are doubtful; see the notes after them.", "values": {"infrared_active_lines": 12, "strongest_line_cm-1": 321, "its_intensity_km_per_mol": 552, "total_intensity_km_per_mol": 1298, "highest_polar_longitudinal_frequency_cm-1": 340, "lines": [{"frequency_cm-1": 25, "symmetry": "E2g", "relative_intensity": null, "raman_active": true, "kinetic_energy": "Cs 39%, Cl 36%, Mo 25%", "motion": "shifts Mo₂Cl₉ groups"}, {"frequency_cm-1": 27, "symmetry": "E2u", "relative_intensity": null, "raman_active": false, "kinetic_energy": "Cs 60%, Cl 33%"}, {"frequency_cm-1": 38, "symmetry": "B1g", "relative_intensity": null, "raman_active": false, "kinetic_energy": "Cs 57%, Cl 27%, Mo 16%"}, {"frequency_cm-1": 45, "symmetry": "E1g", "relative_intensity": null, "raman_active": true, "kinetic_energy": "Cs 64%, Cl 27%"}, {"frequency_cm-1": 52, "symmetry": "E1u (⊥ c)", "relative_intensity": 1, "raman_active": false, "kinetic_energy": "Cs 87%"}, {"frequency_cm-1": 54, "symmetry": "A1g", "relative_intensity": null, "raman_active": true, "kinetic_energy": "Cs 97%"}, {"frequency_cm-1": 54, "symmetry": "E2g", "relative_intensity": null, "raman_active": true, "kinetic_energy": "Cs 95%"}, {"frequency_cm-1": 54, "symmetry": "B2u", "relative_intensity": null, "raman_active": false, "kinetic_energy": "Cs 88%"}, {"frequency_cm-1": 56, "symmetry": "A2u (∥ c)", "relative_intensity": 0, "raman_active": false, "kinetic_energy": "Cs 94%"}, {"frequency_cm-1": 56, "symmetry": "B1g", "relative_intensity": null, "raman_active": false, "kinetic_energy": "Cs 100%"}, {"frequency_cm-1": 65, "symmetry": "E1g", "relative_intensity": null, "raman_active": true, "kinetic_energy": "Cl 51%, Cs 33%, Mo 16%", "motion": "turns Mo₂Cl₉ groups"}, {"frequency_cm-1": 65, "symmetry": "B1g", "relative_intensity": null, "raman_active": false, "kinetic_energy": "Cs 41%, Mo 32%, Cl 27%", "motion": "shifts Mo₂Cl₉ groups"}, {"frequency_cm-1": 65, "symmetry": "A2u (∥ c)", "relative_intensity": 10, "raman_active": false, "kinetic_energy": "Cs 60%, Cl 22%, Mo 17%"}, {"frequency_cm-1": 70, "symmetry": "E2g", "relative_intensity": null, "raman_active": true, "kinetic_energy": "Cs 60%, Cl 22%, Mo 19%"}, {"frequency_cm-1": 70, "symmetry": "E1u (⊥ c)", "relative_intensity": 19, "raman_active": false, "kinetic_energy": "Cs 59%, Cl 21%, Mo 20%"}, {"frequency_cm-1": 71, "symmetry": "A2g", "relative_intensity": null, "raman_active": false, "kinetic_energy": "Cl 100%", "motion": "turns Mo₂Cl₉ groups"}, {"frequency_cm-1": 73, "symmetry": "E2u", "relative_intensity": null, "raman_active": false, "kinetic_energy": "Cl 42%, Cs 39%, Mo 19%", "motion": "turns Mo₂Cl₉ groups"}, {"frequency_cm-1": 75, "symmetry": "B1u", "relative_intensity": null, "raman_active": false, "kinetic_energy": "Cl 100%", "motion": "turns Mo₂Cl₉ groups"}, {"frequency_cm-1": 94, "symmetry": "B2g", "relative_intensity": null, "raman_active": false, "kinetic_energy": "Cl 100%", "motion": "bends Mo₂Cl₉ groups"}, {"frequency_cm-1": 94, "symmetry": "E2g", "relative_intensity": null, "raman_active": true, "kinetic_energy": "Cl 98%", "motion": "bends Mo₂Cl₉ groups"}, {"frequency_cm-1": 98, "symmetry": "A1u", "relative_intensity": null, "raman_active": false, "kinetic_energy": "Cl 100%", "motion": "bends Mo₂Cl₉ groups"}, {"frequency_cm-1": 100, "symmetry": "E1u (⊥ c)", "relative_intensity": 4, "raman_active": false, "kinetic_energy": "Cl 94%", "motion": "bends Mo₂Cl₉ groups"}, {"frequency_cm-1": 106, "symmetry": "A1g", "relative_intensity": null, "raman_active": true, "kinetic_energy": "Cl 55%, Mo 42%", "motion": "bends Mo₂Cl₉ groups"}, {"frequency_cm-1": 107, "symmetry": "B2u", "relative_intensity": null, "raman_active": false, "kinetic_energy": "Cl 46%, Mo 43%", "motion": "bends Mo₂Cl₉ groups"}, {"frequency_cm-1": 127, "symmetry": "E2u", "relative_intensity": null, "raman_active": false, "kinetic_energy": "Cl 89%", "motion": "bends Mo₂Cl₉ groups"}, {"frequency_cm-1": 128, "symmetry": "E1g", "relative_intensity": null, "raman_active": true, "kinetic_energy": "Cl 81%, Mo 18%", "motion": "bends Mo₂Cl₉ groups"}, {"frequency_cm-1": 133, "symmetry": "A2g", "relative_intensity": null, "raman_active": false, "kinetic_energy": "Cl 100%", "motion": "bends Mo₂Cl₉ groups"}, {"frequency_cm-1": 133, "symmetry": "B1u", "relative_intensity": null, "raman_active": false, "kinetic_energy": "Cl 100%", "motion": "bends Mo₂Cl₉ groups"}, {"frequency_cm-1": 141, "symmetry": "E1u (⊥ c)", "relative_intensity": 3, "raman_active": false, "kinetic_energy": "Cl 96%", "motion": "bends Mo₂Cl₉ groups"}, {"frequency_cm-1": 144, "symmetry": "E2g", "relative_intensity": null, "raman_active": true, "kinetic_energy": "Cl 95%", "motion": "bends Mo₂Cl₉ groups"}, {"frequency_cm-1": 150, "symmetry": "E1g", "relative_intensity": null, "raman_active": true, "kinetic_energy": "Cl 80%, Mo 19%", "motion": "bends Mo₂Cl₉ groups"}, {"frequency_cm-1": 150, "symmetry": "E2u", "relative_intensity": null, "raman_active": false, "kinetic_energy": "Cl 75%, Mo 24%", "motion": "bends Mo₂Cl₉ groups"}, {"frequency_cm-1": 156, "symmetry": "A2u (∥ c)", "relative_intensity": 9, "raman_active": false, "kinetic_energy": "Cl 88%", "motion": "bends Mo₂Cl₉ groups"}, {"frequency_cm-1": 158, "symmetry": "B1g", "relative_intensity": null, "raman_active": false, "kinetic_energy": "Cl 93%", "motion": "bends Mo₂Cl₉ groups"}, {"frequency_cm-1": 161, "symmetry": "E2g", "relative_intensity": null, "raman_active": true, "kinetic_energy": "Cl 91%", "motion": "bends Mo₂Cl₉ groups"}, {"frequency_cm-1": 162, "symmetry": "E1u (⊥ c)", "relative_intensity": 5, "raman_active": false, "kinetic_energy": "Cl 90%", "motion": "bends Mo₂Cl₉ groups"}, {"frequency_cm-1": 164, "symmetry": "A1g", "relative_intensity": null, "raman_active": true, "kinetic_energy": "Cl 82%, Mo 18%", "motion": "bends Mo₂Cl₉ groups"}, {"frequency_cm-1": 165, "symmetry": "B2u", "relative_intensity": null, "raman_active": false, "kinetic_energy": "Cl 84%", "motion": "bends Mo₂Cl₉ groups"}, {"frequency_cm-1": 201, "symmetry": "E2u", "relative_intensity": null, "raman_active": false, "kinetic_energy": "Cl 92%", "motion": "stretches Mo–Cl antisymmetrically"}, {"frequency_cm-1": 201, "symmetry": "E1g", "relative_intensity": null, "raman_active": true, "kinetic_energy": "Cl 92%", "motion": "stretches Mo–Cl antisymmetrically"}, {"frequency_cm-1": 241, "symmetry": "A2u (∥ c)", "relative_intensity": 29, "raman_active": false, "kinetic_energy": "Cl 74%, Mo 26%", "motion": "stretches Mo–Cl"}, {"frequency_cm-1": 251, "symmetry": "E2g", "relative_intensity": null, "raman_active": true, "kinetic_energy": "Cl 94%", "motion": "stretches Mo–Cl"}, {"frequency_cm-1": 251, "symmetry": "E1u (⊥ c)", "relative_intensity": 10, "raman_active": false, "kinetic_energy": "Cl 94%", "motion": "stretches Mo–Cl"}, {"frequency_cm-1": 252, "symmetry": "B1g", "relative_intensity": null, "raman_active": false, "kinetic_energy": "Cl 81%, Mo 18%", "motion": "stretches Mo–Cl"}, {"frequency_cm-1": 276, "symmetry": "A1g", "relative_intensity": null, "raman_active": true, "kinetic_energy": "Cl 90%", "motion": "stretches Mo–Cl symmetrically"}, {"frequency_cm-1": 276, "symmetry": "B2u", "relative_intensity": null, "raman_active": false, "kinetic_energy": "Cl 90%", "motion": "stretches Mo–Cl symmetrically"}, {"frequency_cm-1": 307, "symmetry": "E1g", "relative_intensity": null, "raman_active": true, "kinetic_energy": "Cl 69%, Mo 31%", "motion": "stretches Mo–Cl antisymmetrically"}, {"frequency_cm-1": 312, "symmetry": "E2u", "relative_intensity": null, "raman_active": false, "kinetic_energy": "Cl 70%, Mo 30%", "motion": "stretches Mo–Cl antisymmetrically"}, {"frequency_cm-1": 316, "symmetry": "E2g", "relative_intensity": null, "raman_active": true, "kinetic_energy": "Cl 60%, Mo 39%", "motion": "stretches Mo–Cl antisymmetrically"}, {"frequency_cm-1": 318, "symmetry": "A2u (∥ c)", "relative_intensity": 45, "raman_active": false, "kinetic_energy": "Cl 78%, Mo 22%", "motion": "stretches Mo–Cl symmetrically"}, {"frequency_cm-1": 321, "symmetry": "E1u (⊥ c)", "relative_intensity": 100, "raman_active": false, "kinetic_energy": "Cl 61%, Mo 39%", "motion": "stretches Mo–Cl antisymmetrically"}, {"frequency_cm-1": 337, "symmetry": "B1g", "relative_intensity": null, "raman_active": false, "kinetic_energy": "Cl 72%, Mo 28%", "motion": "stretches Mo–Cl symmetrically"}, {"frequency_cm-1": 338, "symmetry": "B2u", "relative_intensity": null, "raman_active": false, "kinetic_energy": "Cl 70%, Mo 30%", "motion": "stretches Mo–Cl symmetrically"}, {"frequency_cm-1": 340, "symmetry": "A1g", "relative_intensity": null, "raman_active": true, "kinetic_energy": "Cl 71%, Mo 29%", "motion": "stretches Mo–Cl symmetrically"}]}, "structure": {"cell": {"a": 7.224, "c": 18.09}, "sites": [["Cs", "2b", 0, 0, 0.25], ["Cs", "4f", "1/3", "2/3", 0.0744], ["Mo", "4f", "1/3", "2/3", 0.662], ["Cl", "6h", 0.5073, 0.0146, 0.25], ["Cl", "12k", 0.1724, 0.3448, 0.5891]], "relaxed_in": "r²SCAN+U+rVV10 (U = 2.7 eV on Mo)", "starting_structure": "a measured one from the Crystallography Open Database"}, "ground_state": {"method": "r²SCAN+U+rVV10", "program": "dft", "energy_above_hull_meV_per_atom": 0, "magnetic_order": "antiferromagnetic"}, "notes_on_the_results": {"notes": ["Those differ slightly, which adds to the error of any difference between the runs, and can by itself fail a check.", "The field's k-mesh was a little too coarse. So HSE06's response is corrected by half of the change that PBEsol+U shows from that mesh to a converged one, since HSE06's electronic permittivity changed by about that share in our tests. Uncorrected, the mean electronic permittivity is 3.03. In our tests HSE06's electronic permittivity was 5% below the measured one in MnO, and 7 to 25% below PBEsol+U's in four oxides.", "The Born charges, as means over directions and each element's atoms, are 1.35 for Cs, 2.39 for Mo and −0.98 for Cl. A line's dipole needn't follow from the mean Born charges, since their principal values run from −1.55 to −0.48 for Cl.", "The remaining notes are on the crystal's structure and ground state.", "A U works against bonds between atoms of Mo or W, and favours moments in their place. In this crystal, atoms of Mo or W have moments, and their polyhedra share edges or faces. Not all such neighbours really bond. But if these do, their moments, their couplings and the gap may be false, and a form with shorter bonds may be more stable.", "The gap in r²SCAN+U+rVV10 may be too narrow, but a U on Mo or W can also open a gap in a crystal that is really a metal."]}, "run_times": {"this_property": ["r²SCAN+U+rVV10 finite-difference Γ-point phonons with their ground state (56 atoms, 8 k-points, spin-polarised): 13 min on 16 vCPUs (AMD EPYC).", "r²SCAN+U+rVV10 single point with Berry-phase polarisation, 29 runs (56 atoms, 16 k-points, spin-polarised): 42 s to 1.9 min each on 16 vCPUs (AMD EPYC), summing to 37 min.", "HSE06 single point (56 atoms, 2 k-points, spin-polarised): 43 s on 16 vCPUs (AMD EPYC).", "HSE06 DFPT permittivity and Born charges with their ground state (56 atoms, 2 k-points, spin-polarised): 2.5 h on 32 vCPUs (AMD EPYC).", "PBEsol+U single point, 2 runs (56 atoms, spin-polarised): 18 s (8 k-points) and 33 s (30 k-points) on 16 vCPUs (AMD EPYC).", "PBEsol+U single point with band energies, 2 runs (56 atoms, 30 k-points, spin-polarised): 62 s (bands at 18 k-points) and 82 s (bands at 29 k-points) on 16 vCPUs (AMD EPYC).", "PBEsol+U DFPT permittivity and Born charges with their ground state (56 atoms, 2 k-points, spin-polarised): 6.8 min on 16 vCPUs (AMD EPYC).", "PBEsol+U DFPT permittivity and Born charges with their ground state (56 atoms, 8 k-points, further k-points of its own for the field's response, spin-polarised): 2.1 min on 16 vCPUs (AMD EPYC).", "Together these used 98 vCPU-hours."]}}